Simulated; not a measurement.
{"film": "amorphous InGaZnO₄ (cooled at 3 K/ps)", "defect": "one N in place of an O", "series": "N atoms in place of O in amorphous InGaZnO₄ (cooled at 3 K/ps), from site to site", "method": "Plane-wave PAW DFT in our DFT code, at the one k-point (¼, ¼, ¼) and at the film's own fixed lattice. r²SCAN found the structures, with the middle of a smooth cutoff at 330 eV in the searches and then at 540 eV. HSE06, DD-PBE0 and HISS are single points at those structures, at 510 eV. DD-PBE0 has 1/ε∞ = 0.275 of exact exchange, by the film's calculated ε∞, and HISS is a double range-separated hybrid. An even number of electrons was relaxed without spin, and then tested for a lower magnetic state in r²SCAN, but not in the hybrids. \"HSE06, relaxed\" is no single point, but has each structure converged again in HSE06. At each charge DFT relaxed starting structures about the site. Where a first round of those gave a form of the wanted sort, with an even number of electrons, a learned potential proposed more. The lowest form of that sort was taken, which needn't be the lowest in the cell. Where hops were searched, it then settled, step by step, into any lower minimum that it reaches with its charge kept, either over less than 0.2 eV or, if that minimum is no hop away, by a way no higher than its lowest hop. The film wasn't annealed about it. At −1 it's the ion N³⁻ at the chosen O's site, or within 2.5 Å of it. At 0 that N has one hole, and at +1 it's bonded to a neighbouring O, wherever the two then lie. A lone N with two holes, or one that is bonded to several O, wasn't searched. A single hole counts as trapped if two atoms have at least 0.45 of its spin in r²SCAN, by Hirshfeld's moments. r²SCAN tends to spread a hole, and to distort the film too little about it. It may find none where a hybrid would, and the hybrids' single points may bind one too weakly. That, or a missed form, would make the correlation energy U too low. A formation energy has the Fermi level at the same method's conduction edge, counts N from ½N₂ and O from ½O₂ at rest, and has Kumagai and Oba's correction for a charge's images. A level (q/q′) is the Fermi level at which those charges' lowest forms tie. Unless they say otherwise, levels are counted from the same method's conduction edge in the perfect cell, with its atoms at rest, so a positive one is in the band. The valence edge is that cell's highest filled level, and a level under it means that the holes would rather be in the band. Two charges' forms may lie at different places, and what is calculated from both then includes the energy of that move. The edges are from a 2×2×2 mesh through Γ. Electrons that spread over more than a quarter of the atoms are the band's, and give no value. Atoms' charges and spins, lengths and harmonic wavenumbers are r²SCAN's, the last with all but the defect's own atoms held. A free energy adds the ideal gases, those atoms' modes and an O₂'s spin states, less the chosen O's three modes for each O of the film that those atoms include or replace, and no other change in the film's vibrations or edges. To see whether the glass itself had relaxed, each of r²SCAN's forms was undone and relaxed, which can miss a gain. A form one hop away wasn't, and may include one. It's the end of a hop that was recorded, and others may end lower. In, Ga and Zn count as bonded to O, F or N within 2.65, 2.35 and 2.5 Å, and to Cl within 0.35 more. Two anions are bonded within 2.1 Å, or 2.3 with Cl. A metal's count of O leaves out an added O₂. Its bond to O is broken or made if it passes that length by 0.15 Å on both sides. Coordinates are in Å from the middle of the defect's anions, or from the O that has most of a lone hole, as are a form's distances to the chosen site and to other forms. The film's change leaves out any atom that is added or taken out, with its bonds.", "film's_making": "The film is modelled by 8 cubic, periodic and stoichiometric cells of 168 atoms, with no surface and no hydrogen of their own. A learned potential cooled each from a melt, at 3 K/ps from 1,900 to 700 K, at no pressure. r²SCAN relaxed the cells to zero pressure, though a cube keeps a shear stress of about 1 GPa, and aged them: it put a vacancy (neutral, and +2) or a proton at each O, or a hydride beside each metal atom, relaxed, undid that and relaxed again, and kept any form that was over 0.04 eV lower with no O–O or metal–metal bond. A wider search can still find lower ones. A sputtered or ALD film isn't made so, and its structure may differ.", "known_errors": "At 30 sites of ten such defects in three compositions, r²SCAN's search was repeated with up to twice the starts and other random shakes. Of their 55 forms, 51 kept their energy within 0.05 eV. The other four differed by 0.3 to 0.5 eV (20 to 35% of r²SCAN's mean gap), two each way, so a search can miss a lower form. In cells four times as large, relaxed again in r²SCAN at the lower cutoff and with no new search, 55 formation energies moved by 0.13 eV, and 39 levels by 0.12 (root mean squares; both about 9% of that gap). Those of charged added O, of two holes and of two trapped electrons moved by up to 0.5. At the same structures, 16 r²SCAN levels differed in VASP by 0.04 eV, and 47 formation energies by 0.08 (root mean squares; 3 and 6% of that gap). From each method's conduction edge, 27 two-electron levels of added O, and of N, F or Cl in an O's place, lay on average 0.60 eV higher in r²SCAN than in the RPA with G₀W₀'s edge, and 0.42 higher in HSE06 (20 and 14% of G₀W₀'s gap). DD-PBE0's and HISS's differed from the RPA's by 2 and 4% of it (root mean squares).", "lab_check": "No energy or level of this defect in an amorphous film was compared with a measurement, so those and their trends with composition are unchecked. In crystals, the enthalpies of making Zn₃N₂, GaN and InN from their metals' oxides and N₂, with O₂ given off, were compared with measured ones, at 298 K and with r²SCAN's harmonic modes. HSE06's were 8% too low (0.39 eV for each N; a root mean square), which misses our bar of 0.2 eV, DD-PBE0's 8%, r²SCAN's 6% and HISS's 3%. HSE06's changes between metals were off by 22% of the measured changes, within our bar of 50%. In crystalline ZnO, the (0/−1) level's depth under the conduction edge was compared with a measured optical threshold. HSE06's was 45% too shallow (0.95 eV), which misses our bar of 0.3 eV, r²SCAN's 72%, DD-PBE0's 30% and HISS's 27%, though a threshold can overstate a level's depth. There HSE06 puts most of the neutral form's hole on N, as is observed. The level's change between oxides is unchecked. HSE06's gap of amorphous InGaZnO₄ is 21% under measured ones, and DD-PBE0's and HISS's are 8 to 9% over.", "cell": {"atoms": "In24 Ga24 Zn24 O96", "side_Å": 12.86, "film's_density_g/cm³": 5.88}, "site": "cell 1, site 100 (Ga3), an O that was chosen at random, apart from its cell's others", "that_O_in_the_perfect_film": {"its_metals_(and_how_many_O_each_has)": "Ga at 1.89 Å (5 O), Ga at 1.89 Å (4 O), Ga at 1.92 Å (5 O)", "Bader_charge_e": -1.34, "electron's_potential_energy_over_the_mean_at_O_eV": -0.28, "atoms_within_3.5_Å_of_it_xyz": "O 0.00 0.00 0.00; Ga 0.91 -0.02 -1.66; Ga 0.94 -1.48 0.71; Ga -1.25 1.41 0.40; O 1.82 -1.76 -0.91; O 0.07 1.65 -2.16; O 2.10 -0.47 1.67; O -2.56 0.73 -0.94; O 0.31 2.37 1.64; Ga 1.57 1.18 2.23; O -0.25 -0.97 -2.82; O -0.17 -2.89 0.89; O -2.09 1.30 2.02; O -1.21 3.25 -0.34"}, "cell's_gap_eV": {"r²SCAN": 1.43, "HSE06": 2.54, "DD-PBE0": 3.48, "HISS": 3.46, "HSE06, relaxed": 2.58}, "calculated_static_permittivity_in_the_correction": 12.8, "charges": [{"charge": "+1", "starting_structures": "33, of which 1 shared their charge with a band, or had no bond to hold it", "it_is": "N bonded to an O", "bonds": ["O–N at 1.543 Å"], "its_anions": [{"atom": "O", "its_metals_(and_how_many_O_each_has)": "In at 2.20 Å (5 O), In at 2.21 Å (6 O), Ga at 2.31 Å (5 O)", "Bader_charge_e": -0.94}, {"atom": "N", "its_metals_(and_how_many_O_each_has)": "Ga at 1.87 Å (3 O), Ga at 1.92 Å (3 O)", "Bader_charge_e": -0.91}], "from_the_chosen_site_Å": 1.8, "film's_change": {"furthest_move": "Ga by 0.85 Å", "move_over_0.5_Å": "2 Ga and 1 O", "bonds_broken": "1 Ga–O", "bonds_made": "2 Ga–O"}, "atoms_within_3.5_Å_xyz": "O -0.12 0.36 -0.67; N 0.12 -0.36 0.67; Ga 1.01 -1.75 -0.23; Ga -1.51 0.15 1.55; In 1.71 1.44 -1.24; In -1.77 -0.67 -1.72; O -1.44 2.02 0.92; O 2.38 -0.84 -1.16; O -0.28 -2.33 -1.51; Ga -1.33 2.31 -0.97; O -2.76 -0.61 0.26; O 2.02 2.07 0.67; Zn 0.45 2.60 1.61; O 0.08 2.58 -2.15; O -2.66 1.28 -1.70; O 0.27 1.42 3.14", "its_own_atoms'_wavenumbers_cm⁻¹": [789, 725, 480, 380, 347, 290], "highest_filled_Kohn–Sham_level,_where_it's_over_the_valence_edge_and_lies_at_the_defect,_from_the_conduction_edge_eV": {"r²SCAN": -0.82, "HSE06": -1.79, "DD-PBE0": -2.73, "HISS": -2.72, "HSE06, relaxed": -1.72}, "formation_energy_eV": {"r²SCAN": 4.97, "HSE06": 5.08, "DD-PBE0": 5.49, "HISS": 5.59, "HSE06, relaxed": 5.11}, "of_which_the_images'_correction_in_r²SCAN_eV": 0.08, "to_add_for_a_free_energy_eV": {"against": "1 bar of N₂ and 0.2 bar of O₂", "100 °C": -0.07}}, {"charge": "0", "starting_structures": "7, of which 1 shared their charge with a band, or had no bond to hold it and 5 spread the hole over many atoms", "its_anions": [{"atom": "N", "its_metals_(and_how_many_O_each_has)": "Ga at 1.93 Å (4 O), Ga at 1.95 Å (3 O), Ga at 2.00 Å (4 O)", "Bader_charge_e": -1.18, "spin": 0.74}], "atoms_with_at_least_0.1_of_the_hole's_spin": [{"atom": "N", "its_metals_(and_how_many_O_each_has)": "Ga at 1.93 Å (4 O), Ga at 1.95 Å (3 O), Ga at 2.00 Å (4 O)", "Bader_charge_e": -1.18, "spin": 0.74, "is_the_defect's_own_atom": true}], "from_the_chosen_site_Å": 0.94, "film's_change": {"furthest_move": "Zn by 0.99 Å", "move_over_0.5_Å": "2 Zn, 2 Ga and 3 O", "bonds_broken": "1 Ga–O and 2 Zn–O", "bonds_made": "1 In–O, 2 Ga–O and 2 Zn–O"}, "atoms_within_3.5_Å_xyz": "N 0.00 0.00 0.00; Ga 0.57 -0.75 -1.69; Ga -1.82 0.69 0.07; Ga 0.88 0.60 1.69; O 1.05 -1.43 1.80; O -0.38 0.93 -2.37; O -0.01 2.33 1.79; O -2.40 0.53 1.80; O -1.74 2.52 -0.59; O 1.66 -2.46 -0.98; O 1.67 2.55 -0.86; Ga 1.07 -2.90 0.71; Zn 0.13 3.18 0.05; O -3.00 -0.07 -1.21; O 2.09 -0.17 -2.65; O -0.59 -1.72 -2.85; O 2.59 1.23 1.97; O 0.19 0.16 3.48", "formation_energy_eV": {"r²SCAN": 4.51, "HSE06": 4.61, "DD-PBE0": 4.62, "HISS": 4.73, "HSE06, relaxed": 4.6}}, {"charge": "−1", "starting_structures": "25", "it_is": "a nitride ion", "its_anions": [{"atom": "N", "its_metals_(and_how_many_O_each_has)": "Ga at 1.89 Å (3 O), Ga at 1.94 Å (3 O), Ga at 1.95 Å (3 O), Ga at 2.11 Å (4 O)", "Bader_charge_e": -1.64}], "from_the_chosen_site_Å": 0.67, "film's_change": {"furthest_move": "O by 0.85 Å", "move_over_0.5_Å": "4 O, 1 Zn and 1 Ga", "bonds_broken": "2 Ga–O", "bonds_made": "2 In–O and 1 Zn–O"}, "atoms_within_3.5_Å_xyz": "N 0.00 0.00 0.00; Ga 0.51 0.02 -1.82; Ga 0.58 -1.82 0.30; Ga -1.71 0.94 0.17; Ga 0.92 0.66 1.78; O 1.19 -1.33 1.96; O 0.00 2.31 1.76; O -0.33 1.48 -2.58; O 2.01 -2.05 -0.85; O -2.91 0.23 -1.19; O -0.51 -1.28 -2.84; O -2.44 0.88 1.83; O -0.65 -3.18 0.01; O -1.65 2.76 -0.54; O 1.67 2.78 -0.78; O 2.16 0.20 -2.65; Zn 0.18 3.44 0.23", "its_own_atoms'_wavenumbers_cm⁻¹": [679, 648, 416], "formation_energy_eV": {"r²SCAN": 3.64, "HSE06": 3.51, "DD-PBE0": 3.15, "HISS": 3.45, "HSE06, relaxed": 3.46}, "of_which_the_images'_correction_in_r²SCAN_eV": 0.08, "to_add_for_a_free_energy_eV": {"against": "1 bar of N₂ and 0.2 bar of O₂"}}], "between_the_charges'_forms_in_r²SCAN_Å": {"+1 and 0": 1.7, "+1 and −1": 1.7, "0 and −1": 0.3}, "levels_from_the_conduction_edge_eV": {"(+1/−1)": {"r²SCAN": -0.66, "HSE06": -0.79, "DD-PBE0": -1.17, "HISS": -1.07, "HSE06, relaxed": -0.83}, "(+1/0)": {"r²SCAN": -0.46, "HSE06": -0.47, "DD-PBE0": -0.87, "HISS": -0.86, "HSE06, relaxed": -0.51}, "(0/−1)": {"r²SCAN": -0.87, "HSE06": -1.1, "DD-PBE0": -1.47, "HISS": -1.28, "HSE06, relaxed": -1.14}}, "those_levels_over_the_valence_edge_eV": {"(+1/−1)": {"r²SCAN": 0.76, "HSE06": 1.75, "DD-PBE0": 2.31, "HISS": 2.38, "HSE06, relaxed": 1.76}, "(+1/0)": {"r²SCAN": 0.97, "HSE06": 2.07, "DD-PBE0": 2.61, "HISS": 2.59, "HSE06, relaxed": 2.08}, "(0/−1)": {"r²SCAN": 0.56, "HSE06": 1.44, "DD-PBE0": 2.01, "HISS": 2.17, "HSE06, relaxed": 1.44}}, "correlation_energy_U,_the_second_electron's_level_less_the_first's_eV": {"r²SCAN": -0.41, "HSE06": -0.63, "DD-PBE0": -0.59, "HISS": -0.42, "HSE06, relaxed": -0.63}, "stablest_of_these_charges_at_the_conduction_edge,_before_any_hop": {"r²SCAN": "−1", "HSE06": "−1", "DD-PBE0": "−1", "HISS": "−1", "HSE06, relaxed": "−1"}, "those_methods_agree_on_it": true, "formation_energy_of_this_site's_bare_vacancy,_before_any_settling_elsewhere,_by_charge_eV": {"+2": {"r²SCAN": 1.87, "HSE06": 2.05, "DD-PBE0": 2.88, "HISS": 3.05, "HSE06, relaxed": 2.15}, "0": {"r²SCAN": 3.78, "HSE06": 3.64, "DD-PBE0": 3.68, "HISS": 3.95, "HSE06, relaxed": 3.64}}, "energy_of_filling_it_from_½N₂,_with_electrons_at_the_conduction_edge_eV": {"from charge 0 to −1": {"r²SCAN": -0.14, "HSE06": -0.13, "DD-PBE0": -0.53, "HISS": -0.5, "HSE06, relaxed": -0.18}, "from charge +2 to −1": {"r²SCAN": 1.78, "HSE06": 1.46, "DD-PBE0": 0.27, "HISS": 0.4, "HSE06, relaxed": 1.32}}, "notes": ["At charge +1, the film doesn't go back once the defect is undone, but in r²SCAN stays 0.35 eV over where it began.", "At charge 0, the film doesn't go back once the defect is undone, but in r²SCAN stays 0.38 eV over where it began."], "note_on_the_runs": "A run of rough relaxations has up to four, with the time of all and the steps of the longest.", "run_times": ["rough r²SCAN relaxations of a search, in our DFT code, 44 runs (168 atoms): 132 to 3,328 s each on 4 vCPUs (AMD EPYC, Intel Xeon).", "relaxations with a learned potential, and not DFT, 2 runs (168 atoms): 5 to 7 s each on one shared H100.", "r²SCAN relaxation and single point, in our DFT code, 6 runs (168 atoms): 240 to 572 s each on 8 vCPUs (AMD EPYC, Intel Xeon).", "single points in HSE06, DD-PBE0, HISS, with the search for lower states, in our DFT code, 3 runs (168 atoms): 44 to 89 s each on one H100.", "HSE06 relaxation and single point, in our DFT code, 3 runs (168 atoms): 24 to 42 s each on one H100.", "r²SCAN force constants by finite differences, in our DFT code, 3 runs (168 atoms): 165 to 1,030 s each on 8 vCPUs (AMD EPYC, Intel Xeon).", "the molecule N₂ in each method, with its modes, in our DFT code (2 atoms): 189 s on 8 vCPUs (AMD EPYC).", "the molecule O₂ in each method, in our DFT code (2 atoms): 256 s on 8 vCPUs (AMD EPYC).", "rough r²SCAN relaxations of a search, in our DFT code (168 atoms): 59 s on 8 vCPUs (AMD EPYC).", "single points in HSE06, DD-PBE0, HISS, with the search for lower states, in our DFT code (168 atoms): 66 s on one H200.", "HSE06 relaxation and single point, in our DFT code (168 atoms): 23 s on one H200.", "single points in r²SCAN, HSE06, DD-PBE0, HISS, with the search for lower states, in our DFT code (168 atoms): 127 s on one H200.", "single points in HSE06, with the search for lower states, in our DFT code (168 atoms): 34 s on one H200."]}